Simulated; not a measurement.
{"formula": "Na2B12H12", "space_group": "P2_1/c", "property": "vacancy", "of": {"defect": "B vacancy", "site": ["B", "4e", 0.2606, 0.6001, 0.4265], "charge": 0}, "method": {"name": "r²SCAN supercell, relaxed in a fixed cell", "program": "dft", "known_error": "In 25 pure metals the vacancy's energy was 0.3 eV from the measured one on average and up to 1.1 eV off, and five vacancies other than O's in compounds with a gap were 0.2 to 1.1 eV too low; no alloy or metallic compound was checked, and of magnetic compounds only two oxides, whose O vacancies were 0.3 and 0.9 eV too high."}, "notes": ["It is in a supercell of 104 atoms that repeats every 9.4 Å.", "In the compound the chemical potential of B is at most its element's, and wherever it is lower, the vacancy costs less by as much.", "Only the neutral defect was calculated, though in a crystal with a gap a charged one may cost less.", "An element's sites are numbered in the order in which the structure lists them.", "The remaining notes are on the crystal's structure and ground state.", "The gap in r²SCAN is typically 20 to 30% too narrow, by our tests."], "caution": "The crystal's structure or ground state is in some doubt; see the notes after the results.", "values": {"formation_energy_with_its_atom_put_in_its_element_eV": 3.88, "the_same_with_no_atom_moved_eV": 7.13, "element_as": "α-rhombohedral B (space group R-3m)", "change_of_net_moment_muB": 1.0}, "structure": {"cell": {"a": 7.05, "b": 10.478, "c": 9.389, "beta": 132.5}, "sites": [["Na", "4e", 0.1167, 0.1852, 0.4761], ["B", "4e", 0.2098, 0.0278, 0.7799], ["B", "4e", 0.2716, 0.0604, 0.9928], ["B", "4e", 0.2606, 0.6001, 0.4265], ["B", "4e", 0.4196, 0.1546, 0.933], ["B", "4e", 0.4005, 0.6051, 0.3249], ["B", "4e", 0.5012, 0.5515, 0.6712], ["H", "4e", 0.0008, 0.0478, 0.6244], ["H", "4e", 0.1071, 0.0993, 0.9871], ["H", "4e", 0.0906, 0.671, 0.3737], ["H", "4e", 0.3649, 0.2357, 0.3852], ["H", "4e", 0.3319, 0.6793, 0.2011], ["H", "4e", 0.4959, 0.5861, 0.79]], "relaxed_in": "r²SCAN", "starting_structure": "a measured one from the Crystallography Open Database"}, "ground_state": {"method": "r²SCAN", "program": "dft", "energy_above_hull_meV_per_atom": 0, "magnetic_order": "none"}, "notes_on_the_results": {"notes": ["Of the sites that DFT relaxed, the cheapest is B3.", "Relaxing moves the nearest atom, H, by 0.22 Å inwards. That counts only the distance from the site, and the whole move is up to 1.56 Å. The distances that shorten by 0.4 Å or more, to under 3.6 Å, are 2 B–H from 2.61 to 1.31 Å, 1 H–Na from 4.74 to 3.40 Å, 1 B–H from 2.61 to 2.19 Å, 1 B–H from 3.93 to 2.45 Å, 2 B–H from 3.94 to 2.79 Å, 2 H–H from 3.02 to 2.01 Å and 4 more, which may include new bonds.", "The crystal's gap in r²SCAN is 6.05 eV, and the vacancy leaves 2.0 electrons in it, about 1.2 eV above the valence band, and 1.0 electrons in it, about 2.3 eV above the valence band, and 1.0 empty states in it, about 3.4 eV above the valence band. Further filled levels lie up to about 0.1 eV above the valence band.", "A learned potential (PET-OMat) gave DFT its first guesses. It also pushed the atoms around this vacancy to look for other minima, and the lowest that it reached in that way led DFT to the form that counts. Such a search can miss a still lower one. Also relaxed: B6 from a pushed guess, 0.01 eV higher (its largest move is H's 1.53 Å, its shortest new contact is B–H at 1.31 Å and its highest filled level lies about 2.3 eV above the valence band); B2 from its first guess, 0.01 eV higher (its largest move is H's 1.58 Å, its shortest new contact is B–H at 1.31 Å and its highest filled level lies about 2.2 eV above the valence band); B5 from a pushed guess, 0.03 eV higher (its largest move is H's 1.58 Å, its shortest new contact is B–H at 1.30 Å and its highest filled level lies about 2.2 eV above the valence band); B6 from its first guess, 0.03 eV higher; B2 from a pushed guess, 0.05 eV higher; B5 from its first guess, 0.06 eV higher; B4 from its first guess, 0.07 eV higher; B1, 0.08 eV higher; B3 from its first guess, 0.09 eV higher; B4 from the undistorted crystal, 0.14 eV higher; B2 from the undistorted crystal, 0.18 eV higher; B3 from the undistorted crystal, 0.19 eV higher; and 1 more.", "The remaining notes are on the crystal's structure and ground state.", "Learned potentials relaxed some other structures of this formula and put them higher, and DFT didn't calculate them, so one may still be lower."]}, "run_times": {"this_property": ["The learned potential PET-OMat, relaxations of a supercell with a vacancy (103 atoms, 6 defect positions): 4.2 min on 16 vCPUs (Intel Xeon).", "r²SCAN relaxation in a fixed cell, 37 runs (8 k-points): from 15 s (103 atoms, 7 steps) to 76 s (103 atoms, spin-polarised, 6 steps) on 16 vCPUs, summing to 24 min.", "r²SCAN single point, 54 runs: from 12 s (103 atoms, 8 k-points, spin-polarised) to 1.8 min (103 atoms, 3×3×3 k-mesh, spin-polarised) on 16 vCPUs, summing to 32 min.", "r²SCAN single point (52 atoms, 16 k-points): 18 s on 4 vCPUs (Intel Xeon).", "Together these used 16 vCPU-hours.", "Its runs, timed or not, include those on the perfect crystal, but not any shared ones behind its element's energy."]}}